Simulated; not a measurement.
{"formula": "Cs2ReClF6", "space_group": "C2/m", "property": "magnetic ground state among collinear orders", "method": {"name": "r²SCAN", "program": "dft", "known_error": "On insulators without a U in our tests, it told rightly whether a magnet has a net moment or is an antiferromagnet in 124 of 135, missed measured ordered moments by 0.4 μB on average, and gave an order to 9 of 22 that really have none. Its competing phases and elements may have used any of our builds. Put on one zero, their energies agreed within 0.13 meV per atom in nine of ten, but about one magnetic run in fifty ended in another state."}, "notes": ["The moments are spins alone, and a site's is that within a sphere whose radius is about 0.4 of its atom's shortest bond. That holds only a third to three quarters of a 4d or 5d ion's spin.", "A label such as F1 counts that element's sites, in the structure's order.", "The values with spin–orbit coupling rest on a further run, with no atom moved and the spins started along c. All the others leave it out.", "The magnetic orders were compared without spin–orbit coupling, which is strong on Re, and can change which is lowest."], "caution": "Some of these results are doubtful; see the notes after them.", "structure": {"cell": {"a": 10.552, "b": 5.514, "c": 8.208, "beta": 111.33}, "sites": [["Cs", "4i", 0.2166, 0, 0.6736], ["Re", "2a", 0, 0, 0], ["Cl", "2d", 0, 0.5, 0.5], ["F", "4i", 0.1108, 0, 0.2474], ["F", "8j", 0.1118, 0.2398, 0.9629]], "relaxed_in": "r²SCAN", "starting_structure": "a calculated one from the Alexandria database"}, "values": {"magnetic_order": "ferromagnetic", "kind_of_order_is_decided_in_this_method": false, "net_moment_μB_per_formula_unit": 2.0, "magnetisation_T": 0.1, "site_moments_μB": {"Re": 0.9, "F1": 0.09, "F2": 0.04}, "with_spin_orbit": {"sizes_of_spin_moments_μB": {"Re": 0.86}, "net_spin_moment_μB_per_formula_unit": 1.92}, "without_it_on_the_same_k_points": {"sizes_of_spin_moments_μB": {"Re": 0.9}, "net_spin_moment_μB_per_formula_unit": 2.0}, "list_of_orders": [{"order": "spins opposed in none of the Re–Re pairs at 5.51 Å, none at 5.95 Å and all at 8.21 Å", "energy_meV_per_magnetic_atom": 0.0}, {"order": "parallel spins", "energy_meV_per_magnetic_atom": 0}, {"order": "spins opposed in all of the Re–Re pairs at 5.51 Å, half at 5.95 Å and none at 8.21 Å", "energy_meV_per_magnetic_atom": 0.2}, {"order": "spins opposed in all of the Re–Re pairs at 5.51 Å, half at 5.95 Å and all at 8.21 Å", "energy_meV_per_magnetic_atom": 0.2}]}, "ground_state": {"method": "r²SCAN", "program": "dft", "energy_above_hull_meV_per_atom": 44}, "notes_on_the_results": {"notes": ["By their coarse meshes of k-points, the list's energies can be several meV off.", "The lowest orders that were compared lie within 1 meV per magnetic atom of each other, so in this method the crystal would order only below about 10 K, if at all, unless other pairs of spins couple more strongly.", "The magnetic order is undecided, since the lowest states are too close to rank with confidence. One of them has opposed spins and no net moment, and the values are for another.", "This is the lowest state found from seven collinear starts. The list's distances and energies, per Re, are from rougher runs with fewer k-points, on the structure relaxed from parallel spins. With the full k-points, and relaxed only where that promised a gain, the best other state lies within 0.1 meV per Re of it. In the rougher runs, an opposed order at +0.2 meV per Re has a gap in r²SCAN that is 0.11 eV wider than parallel spins'. The list leaves out further states, from +0.5 up.", "Without a U, the gap in r²SCAN of a compound with moments on an open d shell can be several times too narrow."]}}